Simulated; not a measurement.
{"formula": "BaSe3", "space_group": "P-42_1m", "property": "point defect", "of": {"defect": "P on Se's site", "site": ["Se", "2c", 0, 0.5, 0.1713]}, "method": {"name": "r²SCAN+rVV10 supercell at one k-point, searched from several starting structures in PBEsol, corrected for its size, and set against HSE06's band edges", "program": "VASP 6.6.1, with our DFT code for the band edges and the permittivity, and pydefect 0.10.1 for the correction", "known_error": "Twenty-four acceptors' levels were 0.26 eV from measured ones on average, and mostly too deep; formation energies were 0.5 eV off for Schottky and Frenkel pairs, nearly all in halides, and a like calculation of neutral oxygen vacancies was 0.8 eV off."}, "notes": ["Charges from +1 to −1 were calculated, in a supercell of 48 atoms whose images lie 10.3 Å apart. There, at one mean-value k-point, away from Γ, VASP relaxed eleven defect structures with PBEsol, and then, with r²SCAN+rVV10, the best at each charge that the defect held. A relaxation stops, often at its first step in the second functional, once it is predicted to gain under 4 meV more in the first or 8 meV in the second, and that gain is counted. One that runs out of steps may have up to 50 meV left. The size correction (after Kumagai and Oba) uses a static permittivity of 12.3 to 13.9 by axis. Of two sites it is on the one that is lowest at a charge of −1, by 1.32 eV in PBEsol. Its other charges were started only there, and on another site its levels may differ.", "The remaining notes are on the crystal's structure and ground state.", "The gap in r²SCAN+rVV10 is typically 20 to 30% too narrow, by our tests."], "caution": "Some of these results are doubtful; see the notes after them.", "structure": {"cell": {"a": 7.297, "c": 4.233}, "sites": [["Ba", "2a", 0, 0, 0], ["Se", "2c", 0, 0.5, 0.1713], ["Se", "4e", 0.1917, 0.6917, 0.4848]], "relaxed_in": "r²SCAN+rVV10", "starting_structure": "a measured one from the Crystallography Open Database"}, "values": {"host_band_gap_eV": 1.91, "stable_charges": [1, 0, -1], "transition_levels": [{"charges": "+1/0", "above_valence_band_eV": 0.23, "below_conduction_band_eV": 1.69}, {"charges": "0/-1", "above_valence_band_eV": 0.92, "below_conduction_band_eV": 0.99}], "formation_energy_with_fermi_level_at_valence_band_top_eV": {"+1": 1.16, "0": 1.39, "-1": 2.3}, "formation_energy_with_fermi_level_in_mid_gap_eV": 1.35, "growth_for_these_energies": {"favours_the_defect": "most", "chemical_potentials_from_elements_at_0_K_eV": {"P": -1.01, "Se": -0.14}, "in_equilibrium_with": ["solid BaSe from the Materials Project", "solid Ba₂P₂Se₆ from the Materials Project"]}, "unpaired_electrons": {"+1": 0, "0": 1, "-1": 0}, "capture_of_a_carrier": {"charge_before": 0, "captures": "electron", "zero_phonon_line_eV": 1.0, "relaxation_energy_eV": 0.37, "mean_phonon_energy_meV": 22, "huang_rhys_factor": 16.9, "classical_barrier_to_nonradiative_capture_eV": 0.26, "emission_peak_if_radiative_eV": 0.62, "emission_width_at_300_K_eV": 0.34}}, "ground_state": {"method": "r²SCAN+rVV10", "program": "our DFT code", "energy_above_hull_meV_per_atom": 0, "magnetic_order": "none"}, "notes_on_the_results": {"notes": ["Aligned by the mean electrostatic potential, HSE06's valence-band top lies 0.35 eV below r²SCAN+rVV10's, and its conduction-band bottom 0.29 eV above r²SCAN+rVV10's, whose gap is 1.28 eV with the supercell's settings. Unless it is said below, a deep level stays put while those edges move, so its depth changes by that edge's shift.", "At a charge of −1, it has 3 Se at 2.27 to 2.37 Å, where Se had 2 Se at 2.38 Å, and lies 0.6 Å off the site. At a charge of 0, with one unpaired electron and 55% of the atoms' spin on one Se and one P, it has 3 Se at 2.23 to 2.37 Å, where Se had 2 Se at 2.38 Å, and lies 0.9 Å off the site. At a charge of +1, it has 2 Se at 2.18 Å, where Se had 2 Se at 2.38 Å.", "At a charge of 0 the defect can capture an electron from the conduction-band bottom, which frees 1.00 eV. The atoms then move, by 3.6 amu^½ Å in mass-weighted distance, and give 0.37 eV to phonons, so the emission peaks at 0.62 eV. Of that relaxation, 0.10 eV is the correction for the cell's size, mostly for the ions' polarisation beyond it. The motion and its forces are only those within the cell. By the forces that set off that motion, the phonons' mean energy is 22 meV, and so the Huang–Rhys factor is 17. That makes the band 0.21 eV wide at half its height in the cold, and 0.34 eV at 300 K. The two states' parabolas cross 0.26 eV up, which is the classical barrier to capture without light. Any error in HSE06's gap passes into these energies. Stiff modes rule the phonons' mean energy, so the Huang–Rhys factor is a lower bound. In our tests in GaN, this method's emission peaks were 0.15 to 0.9 eV too low.", "The level (+1/0) lies inside r²SCAN's own valence band, and would leave the gap if it moved with that edge to HSE06's. Only the nearest neighbours are listed, so longer bonds may be left out.", "The remaining notes are on the crystal's structure and ground state.", "Learned potentials relaxed some other structures of this formula and put them higher, and DFT didn't calculate them, so one may still be lower."]}, "run_times": {"this_property": ["Our DFT code, r²SCAN single point, 2 runs (8 atoms): 6 s (48 k-points) and 14 s (160 k-points) on 4 vCPUs (Intel Xeon 6975P-C).", "Our DFT code, r²SCAN single point with band energies, 5 runs (8 atoms): from 6 s (48 k-points, bands at 6 k-points) to 34 s (48 k-points, bands at 47 k-points) on 4 vCPUs, summing to 68 s.", "Our DFT code, HSE06 single point with band energies (8 atoms, 64 k-points, bands at 1 k-point): 53 s on 16 vCPUs (AMD EPYC).", "Our DFT code, r²SCAN DFPT Γ-point phonons, permittivity and Born charges with their ground state (8 atoms, 90 k-points, further k-points of its own for the field's response): 52 s on 16 vCPUs (AMD EPYC).", "pydefect, finite-size charge corrections, 26 runs: 2 to 3 s each on 4 vCPUs, summing to 57 s.", "Its runs, timed or not, include those on the perfect crystal, and any on an element, but not those behind its hull of competing phases."]}}